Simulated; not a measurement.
{"what": "Modifying a surface, as before an etch: added HCl, on a rearranged form of α-cristobalite SiO₂(101) with NH₂", "coverage": "2 HCl molecules in the cell, which is 1.2 per nm², or 1/2 for each (1×1) cell of the unreconstructed face", "series": "The coverage changes, through 1, 2, 4, 6 and 8 in the cell.", "method": "Plane-wave PAW DFT in our DFT code, with a smooth cutoff centred on 570 eV, a Γ-centred 2×2 mesh, a dipole correction, and Gaussian smearing of 0.02 eV, extrapolated to zero. Slabs and gases were relaxed in r²SCAN+rVV10. RPBE, rev-vdW-DF2 and HSE06 are single points on the r²SCAN+rVV10 structures and lattice, and of those only rev-vdW-DF2 has dispersion. The cell keeps the untreated lattice, so a modified layer can be strained. Energies have no zero-point, thermal or spin–orbit terms, and none is a barrier. Each slab's energy had a search for lower electronic states, spin-polarised ones included (a lighter one in HSE06). Each gas is the lowest of a few shapes, in each functional's own lowest spin, which needn't be the measured ground state.", "starting_surface": "H₂₄N₈O₅₆Si₃₂, over 163.2 Å². The slab was cut from the bulk crystal, with two sheets of tetrahedra. Its lowest layers are held at the bulk's places, and their cut bonds are capped with H. Its top was annealed with the learned potential PET-MAD-S 1.6, and r²SCAN+rVV10 then chose among several forms. Its top sheet keeps the crystal's tilts. In r²SCAN+rVV10 another pattern of tilts is lower, by 9 meV for each NH₂. All that, and any count in its name, describes the surface as it was first made. A further search with nothing added, on learned potentials and then in DFT, found a rearranged form, which is the start here. Its energy against the first, in eV a cell, is -0.12 in r²SCAN+rVV10, +0.04 in RPBE and -0.10 in rev-vdW-DF2. Back bonds broken: none. New ones: none. A real surface needn't have this form.", "search": "Basin hopping with short anneals, on the learned potentials PET-MAD-XS and PET-MAD-S (1.6), which have no spin, tried 5,058 structures, with the added atoms on the surface, in its bonds and beneath it. The lowest from a search that began on the surface as it was first made was a start and a candidate too. The lowest structures at a neighbouring coverage (after a further search) and with other added elements were also tried here, first on a learned potential. The surface's own atoms could move, but none was added or lost. A structure didn't count if a molecule had come off (but for a hydride that hydrogen bonds hold), if two like added atoms had bonded, if one lay among the held atoms, or if it stood over 6 Å above the starting top. DFT calculated 18 of them and relaxed 8, with PET-MAD-S choosing the optimiser's steps. The lowest in this cell needn't be the real surface's form, nor one that it can reach.", "known_errors": "This surface's values haven't been checked against measurements. On elemental metals, r²SCAN+rVV10 overbound 14 measured adatoms by a mean 12% of their bonds (0.41 eV), and RPBE erred by 5%. Against nine measured enthalpies of reactions among main-group gases, the bare electronic energies were off by a mean 2% (0.16 eV) in r²SCAN+rVV10, 8% in RPBE, 5% in rev-vdW-DF2 and 2% in HSE06. Against four of tungsten's fluorides, which also lack spin–orbit coupling, r²SCAN+rVV10 overbound by a mean 7% (0.9 eV). Removal energies haven't been checked against measurements, and aren't etch rates. They can jump by several eV between coverages, with how well the hole heals. Of about 1,600 whose remaining atoms another calculation also reached, a fifth were over 10% lower with the rest in its lowest known form. RPBE's removal energies can be far below the others'. In one test each on Si, TiN and HfO₂, relaxing the slabs in RPBE at its own volume raised them by 1, 5 and 19% (up to 0.65 eV), which closed under a fifth of that difference. A second search, twice as hard and from another seed, ended over 0.05 eV a cell above or below the first in 3 of 78 plain overlayers, and in 33 of 76 rebuilt layers. Those 33 differed by a median 3% of the mean reaction energy (0.04 eV), and four by over 10%. On the same structures and one k-point, VASP differed from our DFT code by a mean 0.7% in both 173 reaction energies (0.01 eV) and 100 removal energies (0.03 eV).", "lowest_structure_in_r²SCAN+rVV10": "The added atoms lie on the surface, and break none of its back bonds. Still whole: 0 of the 2 HCl. Formed, and still on the surface: 1 NH₄⁺.", "reaction_energies_eV (negative is downhill)": [{"reaction": "HCl(g) → HCl(surface, split or whole)", "mean_from_the_starting_surface": {"r²SCAN+rVV10": -0.94, "RPBE": -0.54, "rev-vdW-DF2": -0.86, "HSE06": -0.72}, "methods_on_its_sign": "they agree", "mean_from_1_to_2_in_the_cell": {"r²SCAN+rVV10": -1.18, "RPBE": -0.71, "rev-vdW-DF2": -1.09, "HSE06": -0.89}}], "taking_off_an_atom": {"about": "The energy to take one atom of the surface into the gas, alone or with ligands from within 5 Å. PET-MAD-S ranked up to 12 unlike atoms that have enough within that reach, mostly with only their own and the nearest others, and DFT relaxed what the easiest of those left behind. That had no further search, so each value is an upper bound on its reaction's energy in this cell. A lone atom was taken from a modified site. Bonds and moves are net changes, since a like atom can drop into the hole. Only these products were tried.", "from_this_surface": [{"leaves_as": "H₂O(g)", "its_unpaired_electrons_in_r²SCAN+rVV10": 0, "energy_eV": {"r²SCAN+rVV10": 4.16, "RPBE": 3.54, "rev-vdW-DF2": 3.88, "HSE06": 3.98}, "methods_on_the_sign": "they agree", "bonds_cut": {"Si–O": 2, "N–H": 2}, "net_bonds_gained_by_the_rest": {"Si–N": 1}, "its_ligands": "It had none of its 2 ligands, and took 2 from other atoms.", "atoms_tried": 12, "largest_move_of_the_rest_Å": 2.73}]}, "the_modified_layer": {"about": "All in r²SCAN+rVV10, as means over each group. For the surface's own atoms, two numbers are the values before and after the modification. Bonds are judged by distance. A back bond joins two of the starting surface's atoms, other than H and terminal groups, and counts as broken once it's 25% longer or another atom has gone into it. ICOHP (more negative for a stronger covalent bond, and not a bond energy) and the bond order ICOBI come from our DFT code's own, still provisional projection, and compare only between bonds of the same elements. Bader's charges are left out where their basins are in doubt. Löwdin's depend on the projection, and show only trends.", "added_atoms": [{"atoms": "1 Cl, held by hydrogen bonds alone", "Bader_charge_e": -0.8, "Löwdin_charge_e": -0.68}, {"atoms": "1 Cl, bonded to 1 Si", "height_over_those_Å": 1.94, "Bader_charge_e": -0.8, "Löwdin_charge_e": -0.28, "Cl–Si": {"length_Å": 2.061, "ICOHP_eV": -7.59, "ICOBI": 0.83}}, {"atoms": "2 H, bonded to 1 N", "height_over_those_Å": -0.23, "Bader_charge_e": 0.48, "Löwdin_charge_e": 0.34, "H–N": {"length_Å": 1.049, "range_Å": [1.02, 1.08], "ICOHP_eV": -8.33, "ICOBI": 0.76}}], "lowest_and_highest_added_atom_over_the_starting_top_Å": [-1.29, 0.69], "mean_distance_to_the_nearest_like_added_atom_Å": {"H": 1.7, "Cl": 7.3}, "the_surface's_atoms": [{"atoms": "1 N, bonded to 2 H of the added atoms", "rise_Å": 0.86, "Bader_charge_e": [-1.6, -1.13], "change_of_Löwdin_charge_e": 0.37}, {"atoms": "1 Si, bonded to 1 Cl of the added atoms", "rise_Å": -0.05, "Bader_charge_e": [3.33, 3.3], "change_of_Löwdin_charge_e": -0.08, "back_bonds_an_atom": {"before": 3.0, "kept": 3.0}, "kept_back_bonds": {"to": "O", "length_Å": [1.621, 1.604], "ICOHP_eV": [-8.91, -9.05], "ICOBI": [0.748, 0.782]}}], "broken_back_bonds_in_the_cell": 0, "held_by_hydrogen_bonds_alone": {"NH₄⁺": 1, "Cl⁻": 1}}, "levels_eV": {"about": "The edges are the highest filled and lowest empty levels on the mesh, from the vacuum over the top face. The whole slab's are often states of its untreated back, so the upper half's take only levels with a third or more of their weight above about the starting slab's middle, and can jump by 1 eV or more as a level crosses that share. They are a thin slab's, which may be surface states, and aren't the bulk's ionisation energy or electron affinity.", "edges": {"r²SCAN+rVV10": {"before": {"whole_slab": [-5.96, -0.47], "upper_half": [-5.96, -0.47]}, "after": {"whole_slab": [-5.89, -1.23], "upper_half": [-5.89, -1.23]}}, "HSE06": {"before": {"whole_slab": [-6.72, -0.58], "upper_half": [-6.72, -0.58]}, "after": {"whole_slab": [-6.5, -1.19], "upper_half": [-6.5, -1.19]}}}, "rise_of_the_vacuum_level_over_the_held_atoms'_potential": {"r²SCAN+rVV10": 1.09, "RPBE": 1.08, "rev-vdW-DF2": 1.07, "HSE06": 1.1}}, "other_structures": {"others_that_r²SCAN+rVV10_relaxed_to_within_0.01_to_0.2_eV_a_cell": 3, "some_with_other_sites_or_bonds (which needn't be the next lowest)": [{"r²SCAN+rVV10_energy_above_this_one_eV_a_cell": 1.3, "added_atoms": "1 Cl bonded to 1 Si; 1 Cl held by hydrogen bonds alone; 1 H bonded to 1 N; 1 H bonded to 1 O. Broken bonds of the surface's own: 1."}]}, "structure": {"about": "Relaxed in r²SCAN+rVV10, in Cartesian Å, and without its 56 deepest atoms.", "cell": [[12.857, 0.0, 0.0], [-2.052, 12.692, 0.0], [0.0, 0.0, 29.0]], "added": ["Cl 9.97 1.88 11.83", "H 10.06 0.06 11.27", "Cl 5.05 8.04 10.27", "H 8.32 11.90 9.84"], "others": ["H 8.48 11.04 11.25", "H 4.92 12.41 11.10", "H 3.73 2.31 11.10", "H 0.16 5.36 11.09", "H 9.42 8.13 10.87", "N 7.96 11.79 10.79", "H 1.23 10.70 10.75", "H 6.96 11.53 10.70", "H 9.16 3.84 10.66", "H 7.77 8.20 10.65", "H 12.02 1.59 10.65", "H 11.47 4.88 10.63", "H 2.22 1.84 10.57", "H 4.38 10.97 10.53", "H 8.45 5.34 10.46", "N 8.66 8.63 10.42", "N 5.06 11.70 10.39", "N -0.46 5.17 10.32", "N 3.19 2.00 10.31", "H 1.36 12.23 10.11", "N 9.01 4.62 10.02", "N 1.51 11.24 9.95", "H -0.10 2.84 9.94", "N -0.16 1.82 9.92", "O 1.02 6.88 8.87", "O 10.15 10.17 8.86", "O 4.73 3.70 8.86", "Si -0.28 5.90 8.82", "Si 8.89 9.16 8.81", "O 8.47 0.60 8.80", "Si 3.42 2.74 8.80", "Si 5.12 12.32 8.79", "O 7.55 9.98 8.41", "O 11.26 6.77 8.41", "Si 8.75 4.21 8.40", "Si 1.29 10.60 8.39", "Si 12.49 1.13 8.39", "O 2.12 3.60 8.37", "O 5.87 0.48 8.37", "Si 4.98 7.35 8.33", "O 2.13 9.21 8.28", "O 5.87 6.02 8.27", "O -1.55 12.45 8.25", "O 9.66 2.90 8.12", "O 10.96 0.64 8.05", "O 7.22 3.81 7.98", "O -0.23 10.21 7.96", "O 3.47 7.01 7.94", "Si 5.75 4.44 7.85", "Si 1.99 7.67 7.85", "Si -1.68 10.90 7.84", "Si 9.51 1.34 7.82", "O 5.29 11.09 7.75", "O 9.10 8.02 7.68", "O 3.62 1.62 7.63", "O -0.09 4.80 7.63", "O 9.20 5.41 7.40", "O 5.60 8.49 7.38", "Si 6.34 9.93 7.33", "Si 10.06 6.77 7.33", "O 1.85 11.69 7.33", "Si 4.66 0.43 7.30", "Si 0.93 3.60 7.28", "O 0.15 2.18 7.27"]}, "run_times": ["r²SCAN+rVV10 relaxation of the starting surface in our DFT code, with other functionals' single points, 2 runs (120 atoms): 847 to 1,599 s each on 16 vCPUs (AMD EPYC 9755, Intel Xeon).", "r²SCAN+rVV10 relaxations of a gas in our DFT code, with other functionals' single points, 2 runs (2 to 3 atoms): 291 to 800 s each on 8 vCPUs (AMD EPYC).", "relaxations with the treatment undone, on the learned potential PET-MAD-S (1.6): 92 s on 16 vCPUs (AMD EPYC 9755).", "HSE06 single points in our DFT code, from r²SCAN+rVV10's states, 2 runs (120 to 124 atoms): 45 to 59 s each on one H100.", "basin hopping on the learned potentials PET-MAD-XS and PET-MAD-S (1.6), 5 runs (124 atoms): 1,066 to 2,297 s each on 16 vCPUs (AMD EPYC, Intel Xeon).", "r²SCAN+rVV10 relaxations of a coverage's candidates in our DFT code, with other functionals' single points (124 atoms): 3,012 s on 16 vCPUs (Intel Xeon).", "relaxations with a learned potential, and not DFT, 2 runs (124 atoms): 1 to 3 s each on one shared H100.", "r²SCAN+rVV10 relaxations of the surfaces that products leave behind, in our DFT code, with other functionals' single points (121 atoms): 1,138 s on 16 vCPUs (Intel Xeon)."]}